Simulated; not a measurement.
{"formula": "MgCuAuIn", "space_group": "F-43m", "property": "orbital make-up of the electronic states", "method": {"name": "r²SCAN, with Löwdin's projections of the states", "program": "our DFT code", "known_error": "In our tests on 61 crystals, our DFT code and VASP agreed within 0.05 eV on a centre and 1 point on a share nine times in ten, but another choice of orbitals often changes a share by 10 to 60% of itself, and typically moves a centre by 0.1 eV, or by 0.3 for an early metal's d and 0.7 for a metal's p."}, "notes": ["Our DFT code projects the states on free atoms' orbitals, made orthogonal by Löwdin's method, and our own script averages over energy, so counts and shares are approximate.", "A shell's centre is the mean energy of the middle 80% of its filled states, over all its element's atoms, and its marks are the means around their 10% and 90% points. Its count includes its share of the bonds, so a formally empty shell has one too.", "Energies are from the Fermi level, and states are counted down to −12 eV, or −17 for In 5s and In 5p. A shell may have gaps between its marks, so its centre is a mean and needn't be a level. Weight in a distant band can pull a mark far out, and the centre too.", "Densities of states are of both spins, and are converged to about 5%, except beside narrow peaks and in dips. Those at the Fermi level are averaged over about 0.1 eV, so beside a steep edge they take in its tail.", "The rest of the states lies in shells that aren't named, such as most elements' outer s, or in no orbital, as between the atoms. Most metals' empty p shells aren't projected on, so their neighbours' counts and shares take in part of that weight.", "These states are calculated without spin–orbit coupling, which would split Au 5d and In 5p."], "structure": {"cell": {"a": 6.505}, "sites": [["Mg", "4a", 0, 0, 0], ["Cu", "4c", 0.25, 0.25, 0.25], ["Au", "4d", 0.75, 0.75, 0.75], ["In", "4b", 0.5, 0.5, 0.5]], "relaxed_in": "r²SCAN", "starting_structure": "a calculated one from the Open Quantum Materials Database"}, "values": {"filled_shells": {"Cu 3d": {"electrons_per_atom": 9.8, "centre_eV": -3.3, "lower_mark_eV": -3.9, "upper_mark_eV": -2.7}, "Au 5d": {"electrons_per_atom": 9.7, "centre_eV": -5.54, "lower_mark_eV": -6.4, "upper_mark_eV": -4.2}, "In 5s": {"electrons_per_atom": 1.4, "centre_eV": -6.5, "lower_mark_eV": -9.2, "upper_mark_eV": -1.6}, "In 5p": {"electrons_per_atom": 3.1, "centre_eV": -3.64, "lower_mark_eV": -7.0, "upper_mark_eV": -0.7}}, "states_at_the_fermi_level_per_eV_per_atom": 0.23, "mean_states_per_eV_per_atom_in_ranges_from_the_fermi_level": {"−1.5 to 0 eV": 0.26, "−0.3 to 0 eV": 0.23, "0 to 0.3 eV": 0.23, "0 to 1.5 eV": 0.25}, "shares_at_the_fermi_level_percent": {"In 5p": 43, "In 5s": 7, "Au 5d": 6, "Cu 3d": 6, "the rest": 38}, "states_at_the_fermi_level_per_eV_per_atom_of_its_element": {"Cu 3d": 0.055, "Au 5d": 0.059, "In 5s": 0.064, "In 5p": 0.4}}, "ground_state": {"method": "r²SCAN", "program": "our DFT code", "energy_above_hull_meV_per_atom": 103, "magnetic_order": "none"}, "notes_on_the_results": {"notes": ["Within 1.5 eV of the Fermi level the density of states, per eV and atom and averaged over about 0.1 eV, is highest (0.32) at the lower end of that range. Within 1.5 eV of the Fermi level it is lowest (0.23) at −0.25 eV."]}, "run_times": {"this_property": ["Our DFT code, r²SCAN single point with density of states (4 atoms, 10×10×10 k-mesh, 18×18×18 k-mesh for the density of states): 15 s on 4 vCPUs (AMD EPYC)."]}}